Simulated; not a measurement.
{"material": "amorphous WO₃", "defect": "H in place of O", "method": "These results are calculated by density functional theory, in the hybrid HSE06 unless a key names another functional. The film is modelled by 6 periodic cells, with no surface, which were chosen from 7 for a low energy and a wide gap. First the learned potential PET-MAD-S 1.6 quenched them from the melt at about 70 K/ps, with springs to keep hot anions from pairing. r²SCAN then aged each by keeping whichever of over 100 local disturbances lowered it, and r²SCAN+rVV10 relaxed it to zero stress. Plain r²SCAN then relaxed its atoms once more. Each site is a random O atom of a cell. The film only relaxes about the defect, and isn't melted or annealed with it, so an impurity that was there during growth may be bonded otherwise. Our plane-wave PAW DFT code relaxed each charge at fixed volume and spin, first in r²SCAN (500 eV) from distorted starts and from the neighbouring charges' structures, and then in HSE06 (450 eV) from the best of those, at Γ. Spin–orbit coupling and zero-point motion are left out. Charged cells have Kumagai and Oba's correction, and vertical levels that of Gake et al., both in our own code, with the film's dielectric constants from perturbation theory in r²SCAN, at Γ in one to three of its cells.", "known_error": "In our tests, mostly on vacancies, H and main-group guests in oxides and nitrides, a site's thermodynamic level in HSE06 moved by 0.05 eV in VASP at the same structures (root mean square), by 0.2 in a cell four times as large, and by 0.2 with 60% more starts, which moved a mean of six sites by 0.1. Most hardly moved, and a few by 1 eV or more. Those starts moved HSE06's vertical levels by 0.4 eV, and formation energies in both HSE06 and r²SCAN by 0.2, apart from two sites in Si₃N₄. Where we compared them, HSE06's gaps of such cells lay from about 1.5 eV under measured ones (SiO₂ and AlN) to about 1 over (Nb₂O₅), so whether a level near an edge is in a real film's gap isn't settled.", "check_against_measurements": "In HSE06, eleven vertical levels in amorphous oxides were 0.9 eV from measured absorption, photoemission and detrapping energies (root mean square), which misses our bar of 0.6, though an absorption also has the attraction that these leave out. The error in a change was 1.2 eV, against 2.1 for predicting none. HSE06's thermodynamic levels in two silicate glasses failed against redox potentials in melts: under 80% of pairs were in order, and changes were worse than predicting none. A melt compensates each charge and these cells don't, and the errors follow the defect's charge, by about 1 eV for each unit.", "definitions": "A level is the Fermi level at which two relaxed charges are equal in energy, whatever barrier lies between them. A vertical level keeps the atoms of its first charge, and has no attraction between electron and hole. Each method's edges are its own highest filled and lowest empty levels of the same cell with nothing added. They can be tail states, and they and the film's own traps can lie on the miscoordinated atoms that a fast quench leaves. U is the level at which a charge gains an electron less that at which it loses one. It is given only at sites where every carrier is on or beside the defect, so its mean needn't be the difference of the mean levels. A carrier counts as spread if under about half of it lies in a sphere of 15 atoms' volume. So small a cell can't hold a shallow, hydrogen-like state. A state with no unpaired electron is spin-restricted. Each method has its own state of each charge, which is the lowest that it found, except that one with a spread carrier has to be 0.7 eV lower to count, and one with a carrier trapped elsewhere 0.5 eV. Charges that weren't tried can be lower, as the film itself can trap further carriers. A bond is any contact within 0.45 Å of the covalent radii's sum that no third atom bridges at over 80°. Formation energies have the Fermi level at the method's own valence edge, and exchange atoms with H₂ molecules and O₂ molecules. They leave out what the glass itself gained, where undoing the defect shows a gain. An atom's spin or share is that in its Voronoi cell.", "charges_tried": ["+1", "0", "−1"], "site": "6 of 6", "place_angstrom": [11.99, 0.79, 12.95], "bonds_of_the_O_that_was_there_in_r2scan": "W at 1.70 Å", "the_host_cells_atoms_by_number_of_bonds_in_r2scan": {"O": {"1": 21, "2": 57, "3": 3}, "W": {"4": 4, "5": 10, "6": 13}}, "structure_before_relaxing_made_from_the_r2scan_host": {"lattice_angstrom": [[12.818, -0.626, 0.386], [-0.634, 13.418, -0.146], [0.397, -0.143, 13.068]], "positions_angstrom": {"O1": [1.51, 5.16, 4.54], "O2": [4.55, 10.48, 3.05], "O3": [9.74, 9.79, 2.03], "O4": [10.99, 12.22, 1.37], "O5": [0.11, 6.34, 6.6], "O6": [12.67, 10.28, 1.4], "O7": [3.08, 13.55, 7.87], "O8": [0.74, 8.16, 2.77], "O9": [7.07, 10.0, 2.17], "O10": [9.64, 12.09, 12.38], "O11": [1.46, 9.26, 10.87], "O12": [0.06, 8.62, 5.39], "O13": [5.07, 10.85, 0.42], "O14": [7.03, 4.53, 1.47], "O15": [9.37, 3.43, 2.21], "O16": [4.3, 1.3, 5.7], "O17": [1.73, 8.74, 7.62], "O18": [1.25, 0.39, 7.02], "O19": [3.68, 3.66, 4.48], "O20": [5.0, 13.12, 2.47], "O21": [4.02, 8.7, 11.58], "O22": [7.78, 6.25, 3.57], "O23": [12.68, 12.21, 3.57], "O24": [4.4, 11.35, 11.08], "O25": [12.05, 1.22, 8.35], "O26": [1.98, 10.83, 3.9], "O27": [2.11, 11.34, 6.67], "O28": [3.83, 9.26, 5.94], "O29": [6.47, 2.17, 0.2], "O30": [-1.19, 9.17, 7.66], "O31": [0.16, 3.59, 6.24], "O32": [1.64, 0.34, 9.79], "O33": [12.13, 8.07, 13.01], "O34": [10.97, 7.43, 2.47], "O35": [5.68, 8.25, 3.86], "O36": [4.65, 11.35, 7.49], "O37": [1.65, 1.95, 4.9], "O38": [4.26, 2.11, 2.54], "O39": [10.07, 9.41, 12.48], "O40": [11.84, 9.55, 3.78], "O41": [2.25, 11.33, 9.26], "O42": [6.48, 0.33, 7.08], "O43": [8.61, 3.79, -0.59], "O44": [3.12, 0.14, 3.64], "O45": [8.27, 9.63, 4.52], "O46": [7.62, 7.46, 6.26], "O47": [11.5, 10.67, 6.2], "O48": [10.76, 1.0, 2.56], "O49": [3.85, 9.32, 8.99], "O50": [3.88, 8.53, 1.45], "O51": [2.83, 11.77, 1.5], "O52": [11.77, -0.79, 10.61], "O53": [11.85, 0.47, 5.69], "O54": [2.2, 6.17, 1.03], "O55": [5.01, 5.5, 3.34], "O56": [4.21, 12.28, 4.95], "O57": [10.28, 10.19, 9.89], "O58": [10.66, 4.45, 6.4], "O59": [8.38, 12.39, 1.83], "O60": [3.65, 6.07, 6.01], "O61": [10.01, 11.61, 3.8], "O62": [8.9, 14.14, 9.65], "O63": [2.97, 7.12, 3.47], "O64": [6.19, 7.43, 1.42], "O65": [2.41, 10.97, 12.31], "O66": [12.0, 5.85, 4.47], "O67": [-0.27, 11.7, 8.21], "O68": [11.75, 3.27, 4.19], "O69": [9.22, 2.01, 4.72], "O70": [12.84, 6.61, 9.52], "O71": [7.07, 1.95, 2.59], "O72": [10.3, 7.69, 5.16], "O73": [7.84, -1.38, 4.37], "O74": [8.83, 7.29, 0.8], "O75": [4.69, 13.44, 13.09], "O76": [9.98, 12.03, 7.99], "O77": [1.44, 8.76, 0.42], "O78": [9.42, 1.2, 13.67], "O79": [9.31, 9.51, 7.31], "O80": [12.42, 10.51, 11.88], "W81": [10.42, 0.08, 0.76], "W82": [8.84, 8.55, 5.81], "W83": [10.17, 8.3, 1.12], "W84": [11.03, 10.37, 7.79], "W85": [3.24, 5.53, 4.47], "W86": [8.04, 2.96, 0.77], "W87": [10.68, 10.76, 11.52], "W88": [5.53, 9.05, 2.37], "W89": [1.42, 12.69, 8.39], "W90": [2.29, 7.68, 1.8], "W91": [10.35, 13.43, 9.11], "W92": [3.25, 9.88, 10.64], "W93": [4.38, 12.97, 6.67], "W94": [8.23, 11.22, 3.16], "W95": [5.67, 1.24, 1.8], "W96": [0.79, 9.82, 12.6], "W97": [4.19, 11.71, 12.94], "W98": [12.21, 4.47, 5.7], "W99": [10.27, 2.46, 3.47], "W100": [3.35, 1.84, 4.35], "W101": [12.07, 7.75, 4.24], "W102": [3.25, 11.8, 3.35], "W103": [0.23, 1.73, 6.3], "W104": [11.56, 11.19, 2.84], "W105": [6.52, 5.95, 2.47], "W106": [3.18, 10.04, 7.29], "W107": [0.15, 7.91, 7.59], "H108": [11.99, 0.79, 12.95]}}, "gap_in_hse06_ev": 3.77, "gap_in_r2scan_ev": 2.73, "levels": [{"charges": "+1/0", "above_valence_edge_in_hse06_ev": 3.42, "below_conduction_edge_in_hse06_ev": 0.35, "above_valence_edge_in_r2scan_ev": 2.59, "notes_on_hse06": ["Here the spin changes on the atoms beside the H, and hardly on the H itself."]}, {"charges": "0/−1", "above_valence_edge_in_hse06_ev": 3.48, "below_conduction_edge_in_hse06_ev": 0.28, "above_valence_edge_in_r2scan_ev": 2.8, "notes_on_hse06": ["Here a carrier lies mainly on the film's atoms beyond the defect's first neighbours at charge −1, in a trap that the film has anyway or that the defect made."]}], "vertical_levels": [{"from_charge": "0", "to_charge": "+1", "above_valence_edge_in_hse06_ev": 2.3, "below_conduction_edge_in_hse06_ev": 1.46}], "states_in_hse06": [{"charge": "+1", "unpaired_electrons": 0, "lowest_of_the_charges_tried_at_fermi_levels": "below 3.42 eV", "formation_energy_in_hse06_ev": -0.01, "formation_energy_in_r2scan_ev": 0.91, "correction_included_in_hse06_ev": 0.01, "bonds_of_the_added_H": "W at 1.72 Å", "unpaired_electrons_tried_in_either_method": [0], "starts": {"HSE06": 2, "r²SCAN": 7}, "largest_force_ev_per_angstrom": 0.033, "relaxed_positions_of_atoms_that_moved_over_0.15_angstrom": {"O4": [10.8, 12.12, 1.41], "O9": [7.04, 10.04, 2.32], "O45": [8.21, 9.51, 4.63], "O46": [7.74, 7.27, 6.38], "O48": [10.6, 0.98, 2.55], "O59": [8.33, 12.31, 1.99], "O62": [8.77, 14.02, 9.5], "O69": [9.13, 2.15, 4.64], "O70": [12.99, 6.54, 9.51], "O73": [8.0, -1.42, 4.61], "O79": [9.39, 9.36, 7.36], "W81": [9.97, -0.11, 0.91], "W82": [8.88, 8.41, 5.89], "W94": [8.29, 11.07, 3.42], "H108": [11.82, 0.47, 13.4]}}, {"charge": "0", "unpaired_electrons": 1, "carriers": "on or beside the defect", "lowest_of_the_charges_tried_at_fermi_levels": "above 3.42 eV and below 3.48 eV", "formation_energy_in_hse06_ev": 3.41, "formation_energy_in_r2scan_ev": 3.5, "bonds_of_the_added_H": "W at 1.71 Å", "atoms_with_most_spin": [{"atom": "W81", "spin": 0.62, "from_the_added_atom_angstrom": 1.7, "bonds": "H at 1.71, O at 1.80, O at 1.93, O at 1.97, O at 2.00, O at 2.05 Å"}], "unpaired_electrons_tried_in_either_method": [1], "starts": {"HSE06": 2, "r²SCAN": 10}, "largest_force_ev_per_angstrom": 0.035, "relaxed_positions_of_atoms_that_moved_over_0.15_angstrom": {"O46": [7.72, 7.35, 6.34], "O71": [7.18, 1.9, 2.46], "O78": [9.5, 1.24, 13.51], "W81": [10.15, -0.02, 0.85], "W94": [8.25, 11.12, 3.27], "H108": [11.94, 0.4, 13.11]}}, {"charge": "−1", "unpaired_electrons": 2, "carriers": "some trapped elsewhere in the film", "lowest_of_the_charges_tried_at_fermi_levels": "above 3.48 eV", "formation_energy_in_hse06_ev": 6.89, "formation_energy_in_r2scan_ev": 6.3, "correction_included_in_hse06_ev": 0.08, "bonds_of_the_added_H": "W at 1.73 Å", "atoms_with_most_spin": [{"atom": "W96", "spin": 0.67, "from_the_added_atom_angstrom": 5.6, "bonds": "O at 1.82, O at 1.89, O at 1.93, O at 1.94, O at 2.06, O at 2.11 Å"}, {"atom": "W104", "spin": 0.44, "from_the_added_atom_angstrom": 4.1, "bonds": "O at 1.67, O at 1.93, O at 1.95, O at 1.95, O at 1.98, O at 2.39 Å"}, {"atom": "W90", "spin": 0.13, "from_the_added_atom_angstrom": 7.3, "bonds": "O at 1.69, O at 1.84, O at 1.87, O at 1.90, O at 1.95 Å"}, {"atom": "W101", "spin": 0.12, "from_the_added_atom_angstrom": 7.6, "bonds": "O at 1.75, O at 1.83, O at 1.84, O at 1.95, O at 2.05, O at 2.08 Å"}], "other_minima": [{"uncorrected_energy_over_this_in_hse06_ev": 0.24, "unpaired_electrons": 0}], "unpaired_electrons_tried_in_either_method": [0, 2], "starts": {"HSE06": 4, "r²SCAN": 11}, "largest_force_ev_per_angstrom": 0.02, "relaxed_positions_of_atoms_that_moved_over_0.15_angstrom": {"O4": [10.86, 12.3, 1.46], "O39": [9.99, 9.54, 12.48], "O45": [8.26, 9.46, 4.6], "O46": [7.73, 7.28, 6.41], "O48": [10.34, 0.91, 2.88], "O52": [11.62, -0.74, 10.56], "O54": [2.26, 6.23, 0.88], "O59": [8.23, 12.33, 1.98], "O62": [8.73, 14.05, 9.43], "O69": [8.98, 2.39, 4.82], "O70": [12.98, 6.57, 9.46], "O73": [7.93, -1.51, 4.62], "W81": [10.06, -0.15, 1.02], "W82": [8.88, 8.41, 5.91], "W91": [10.22, 13.38, 9.0], "W94": [8.27, 11.07, 3.4], "W99": [10.08, 2.51, 3.55], "H108": [11.69, 0.88, 13.78]}}]}